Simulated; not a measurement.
{"formula": "ZnSiP2", "space_group": "I-42d", "property": "the electronic permittivity and Born charges in a chosen functional, on the same structure", "method": {"name": "the electrons' response, starting from the crystal as relaxed in r²SCAN", "program": "our DFT code", "settings": {"functional": "hse06"}, "run_in": "HSE06", "by_quantity": ["birefringence: HSE06, on the structure from r²SCAN, of the electrons alone, at long wavelengths; in size", "electronic permittivity: HSE06, on the structure from r²SCAN", "refractive index: HSE06, on the structure from r²SCAN, of the electrons alone, at long wavelengths"], "in_general": "Perturbation theory in the chosen functional, with no U, gives the electrons' response to a uniform field, with local fields and exchange and correlation. The structure and magnetic order stay the ground state's, so a difference between functionals is the electrons' alone. Against about 20 crystals' measurements, the mean permittivity in PBEsol was typically 10% high, in r²SCAN 4% high and in HSE06 2% off, more at narrow gaps. Our DFT code, or in a repeat VASP, gives the permittivity and the Born charges, and our own scripts impose the crystal's symmetry and the charges' sum rule, and take square roots for the indices."}, "caution": "Some of these results are doubtful; see the notes after them.", "values": {"electronic_permittivity_in_HSE06": 8.87, "refractive_index_in_HSE06": 2.979, "birefringence_in_HSE06": 0.013}, "structure": {"cell": {"a": 5.377, "c": 10.466}, "sites": [["Zn", "4a", 0, 0, 0], ["Si", "4b", 0, 0, 0.5], ["P", "8d", 0.2668, 0.25, 0.125]], "relaxed_in": "r²SCAN", "starting_structure": "a calculated one from the Open Quantum Materials Database"}, "notes_on_the_results": {"notes": ["Our DFT code calculated the response to a field by perturbation theory in HSE06, on the structure from r²SCAN. The field's k-mesh was a little too coarse. So the response is corrected by two thirds of the change that r²SCAN shows from that mesh to a converged one, since HSE06's electronic permittivity changed by about that share in our tests. Uncorrected, its mean is 8.74.", "Electronic permittivity ε∞, with the ions held: 8.85 in the plane of a and b and 8.93 along c, with a mean of 8.87. Well below the gap and above the vibrations, the mean gives a refractive index of 2.979, and the birefringence is 0.013, with the higher index for a field along c.", "Born charges in e, as means over directions: Zn +1.67, Si +2.16, P −1.91."], "on_the_method": {"caveats": ["Our DFT code calculated the response to a field by perturbation theory in HSE06, on the structure from r²SCAN. The field's k-mesh was a little too coarse. So the response is corrected by two thirds of the change that r²SCAN shows from that mesh to a converged one, since HSE06's electronic permittivity changed by about that share in our tests."]}}, "run_times": {"this_calculation": ["Our DFT code, HSE06 single point (8 atoms, 32 k-points): 9 s on 16 vCPUs (AMD EPYC).", "Our DFT code, HSE06 DFPT permittivity and Born charges with their ground state (8 atoms, 32 k-points): 2.2 min on 16 vCPUs (AMD EPYC).", "Our DFT code, HSE06 DFPT permittivity and Born charges with their ground state (8 atoms, 147 k-points): 9.5 min on 32 vCPUs (AMD EPYC).", "Our DFT code, r²SCAN DFPT permittivity and Born charges with their ground state (8 atoms, 32 k-points): 37 s on 4 vCPUs (Intel Xeon).", "Our DFT code, r²SCAN DFPT permittivity and Born charges with their ground state, 2 runs (8 atoms): 19 s (147 k-points) and 85 s (5×5×5 k-mesh, 6×6×6 k-mesh for the field's response in a reduced basis) on 16 vCPUs.", "Together these used 6.2 vCPU-hours."]}}